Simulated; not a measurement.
{"formula": "Ca3GaAl3", "space_group": "C2/m", "property": "Bader charges", "method": {"name": "r²SCAN, with Bader's analysis of the density", "program": "our DFT code", "known_error": "In our tests on over 100 crystals, our DFT code's and VASP's mean charges of an element differed by 0.01 e in the median, and by about 0.3 e at most, in perchlorates, where our DFT code's match a calculation with all the electrons."}, "notes": ["Sites are numbered by element in the order of the structure's list, and are given only where an element's atoms differ by 0.05 e or more.", "A Bader charge is not an oxidation state: in a salt it's usually smaller, and in an alloy it also counts how the atoms share the space.", "Our own script averages the atoms' charges, and gives any maximum of the density on a bond between two like atoms of a non-metal or metalloid to those atoms.", "Electrons between the atoms, as in an electride, count as an atom's unless the density has a maximum there."], "values": {"mean_charges_e": {"Ca": 1.33, "Ga": -1.74, "Al": -0.75}, "charges_of_unlike_sites_e": {"Al1": 0.11, "Al2": -1.34, "Al3": -1.01}, "mean_basin_volumes_Å3": {"Ca": 16.0, "Ga": 32.7, "Al": 32.3}}, "structure": {"cell": {"a": 11.086, "b": 4.5, "c": 15.151, "beta": 109.87}, "sites": [["Ca", "4i", 0.0338, 0, 0.3837], ["Ca", "4i", 0.1065, 0, 0.9213], ["Ca", "4i", 0.2485, 0, 0.2309], ["Ga", "4i", 0.2583, 0, 0.6082], ["Al", "4i", 0.362, 0, 0.4638], ["Al", "4i", 0.3993, 0, 0.9233], ["Al", "4i", 0.4552, 0, 0.7663]], "relaxed_in": "r²SCAN", "starting_structure": "a calculated one from the Alexandria database"}, "ground_state": {"method": "r²SCAN", "program": "our DFT code", "energy_above_hull_meV_per_atom": 56, "magnetic_order": "none"}, "run_times": {"this_property": ["Our DFT code, r²SCAN single point with Bader charges (14 atoms, 288 k-points): 22 s on 16 vCPUs (Intel Xeon)."]}}